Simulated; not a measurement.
{"film": "amorphous Sn–Zn oxide (Sn:Zn = 1:1)", "defect": "one added H", "series": "Added H atoms in amorphous Sn–Zn oxide (Sn:Zn = 1:1), from site to site", "method": "Plane-wave PAW DFT in our DFT code, at the one k-point (¼, ¼, ¼) and at the film's own fixed lattice. r²SCAN found the structures, with the middle of a smooth cutoff at 330 eV in the searches and then at 540 eV. HSE06, DD-PBE0 and HISS are single points at those structures, at 510 eV. DD-PBE0 has 1/ε∞ = 0.263 of exact exchange, by the film's calculated ε∞, and HISS is a double range-separated hybrid. An even number of electrons was relaxed without spin, and then tested for a lower magnetic state in r²SCAN, but in the hybrids only at saddles with a narrow gap. \"HSE06, relaxed\" is no single point, but has each structure converged again in HSE06. At each charge DFT relaxed starting structures about the site, and for a full shell that stayed there a learned potential proposed more. The lowest form at the site was taken, which needn't be the lowest in the cell. Where hops were searched, it then settled, step by step, into any lower minimum that it reaches with its electrons kept, either over less than 0.2 eV or, if that minimum is no hop away, by a way no higher than its lowest hop. Values are for the settled form unless they say otherwise. H was searched throughout one sphere, of radius 3.5 Å about an O, so its forms lie at different places. At +1 it's a hydroxyl. At −1 it was searched as H⁻ on metal, and separately as a hydroxyl beside two electrons that metals trap within 4.2 Å of the H, and a level takes the lower of those in each method unless it says otherwise. That second search mostly began by drawing two metals together as the O between them made way, or by making room for a lone pair on any Sn, Sb or Ge. It had no learned potential, hops or settling, so how fast its form arises is unknown, and charge 0 wasn't started from it. A formation energy has the Fermi level at the conduction edge, counts O from ½O₂ and H from ½H₂ at rest, and has Kumagai and Oba's correction for a charge's images. A level (q/q′) is the Fermi level at which those charges tie. Levels are counted from the same method's conduction edge in the perfect cell, with its atoms at rest, so a negative one is in the gap and a positive one in the band. That edge is at Γ, from a 2×2×2 mesh. Electrons that spread over more than a quarter of the atoms are the band's, and give no value. Atoms' shares and charges, lengths and harmonic wavenumbers are r²SCAN's. A free energy adds the ideal gas and three modes for each atom that comes or goes, and no other change in the film's vibrations or edges. To see whether the glass itself had relaxed, each full shell's form was undone, with any missing O put back in the best of up to 25 holes. A form one hop away wasn't, and may include such a gain. It's the end of one of the lowest few hops, and others may end lower. A metal counts as bonded to O and to H within 2.6 and 2.35 Å for Sn and 2.5 and 2.25 Å for Zn. A bond to O is broken or made if it passes that by 0.15 Å on both sides. Coordinates are in Å from the O, the vacant site, the H or the middle of two H.", "film's_making": "The film is modelled by 6 cubic and periodic cells of 155 atoms, with no surface and no hydrogen of their own. They're fully oxidised (Sn at +4, Zn at +2), so no cation dopes them, and they have no carriers. A learned potential cooled each from a melt, at 30 K/ps from 1,900 to 700 K, at no pressure. Its cations began mixed at random, and cells so small can't show whether they would separate. r²SCAN relaxed the cells to zero pressure, though a cube keeps a shear stress, mostly of 1 to 2 GPa, and aged them: it put a vacancy (neutral, and +2) or a proton at each O, or a hydride beside each metal atom, relaxed, undid that and relaxed again, and kept forms that were over 0.04 eV lower with no O–O or metal–metal bond. A wider search can still find lower ones. A sputtered or ALD film isn't made so, and its structure may differ.", "known_errors": "A random sample of defects was repeated, across some tens of amorphous oxides of In or Sn with various other cations. At the same structures, 34 r²SCAN levels differed in VASP by 0.03 eV, and 70 formation energies by 0.05 (root mean squares; 2 and 4% of the gap). From each method's conduction edge, 136 levels lay on average 0.53 eV higher in r²SCAN than in the RPA with G₀W₀'s edge, and 0.38 higher in HSE06 (20 and 14% of G₀W₀'s gap). DD-PBE0's and HISS's differed from the RPA's by 2 and 4% of it (root mean squares), though their gaps are 19 and 23% wider. None of those was a one-electron level, or that of a hydroxyl's own search. At 16 sites in ten oxides with other cations than In, Ga and Zn, about 50% more starts were added to r²SCAN's search for a hydroxyl at −1. Fourteen kept their energy within 0.05 eV. One came out 0.09 eV higher, and one 0.74 lower, which lowers its level by about a third of r²SCAN's gap. The following tests are of the same methods in amorphous In–Ga–Zn oxides. At 34 sites r²SCAN's search was repeated with twice the effort and another seed. Of their 60 forms, 49 kept their energy within 0.05 eV. Seven came out lower, by up to 0.4 eV (about 30% of r²SCAN's gap), and four higher, by up to 0.75. Forms in five compositions were relaxed again in cells eight times as large, in r²SCAN at the lower cutoff and with no new search. Some bare vacancies then gave their electrons to the band, and fell by 0.4 to 1.5 eV (30% of r²SCAN's gap or more), so the small cell can hold forms that a film wouldn't. They were all three neutral ones whose filled level lay within 0.3 eV of the conduction edge, three of 13 from there to 0.7, and seven of nine at +1 within 0.6, but none of 13 deeper forms. With electrons kept at the defect, 39 levels moved by 0.05 eV (root mean square; 4% of that gap), and 81 formation energies by 0.06, but 20 others, in which more than five atoms move over 0.5 Å, by 0.18 (15%). Those tests were made before the hydroxyl was searched at −1. With about twice the starts its energy stayed within 0.05 eV at 17 of 24 sites, fell at six, by up to 0.3 eV (about 25% of r²SCAN's gap), and rose at one, by 0.4. A site then also starts from the whole cell's other minima, which lowered about one in eight, by a median of 0.3 eV and up to 1.2. Others may be missed by as much. In cells eight times as large, 20 forms with two electrons trapped beside one H were relaxed again too. Five of the nine whose filled level lay over r²SCAN's conduction edge or within 0.3 eV of it gave them to the band, but none of 11 deeper ones. With their electrons kept, their levels moved by 0.05 eV (root mean square; 3% of r²SCAN's gap). With the hydroxyl, 13 r²SCAN levels differed in VASP by 0.02 eV (2% of the gap), and 11 lay on average 0.57 eV over the RPA's, HSE06's 0.36 over, DD-PBE0's 0.04 under and HISS's 0.06 over (19, 12, 1 and 2% of G₀W₀'s gap). The correction for images puts its whole charge at the H, which by a model of two point charges lowers its level by about 0.02 eV.", "lab_check": "Nothing that this method gives for defects in this film has been checked against measurements. Against six measured amorphous oxides with Sn or Mg, HSE06's gaps were on average 31% too narrow, and HISS's and DD-PBE0's 12 and 15% off (root mean squares). What follows is of the same method in oxides of In, Ga and Zn alone. We found no measured thermodynamic level or formation energy of this defect in an amorphous film, so those and their trends with composition are unchecked. r²SCAN and HSE06 make H a shallow donor in crystalline ZnO, In₂O₃ and β-Ga₂O₃, as H or muonium is observed to be, while DD-PBE0 and HISS put its (+1/−1) level 0.3 eV under β-Ga₂O₃'s conduction edge. In dense amorphous InGaZnO₄ each method makes the lowest H⁺ stabler than the lowest H⁻ up to the conduction edge, in all eight cells, and in HSE06 no neutral atom was stable at any of 58 sites, as measured carriers and muons imply. A hydroxyl beside two trapped electrons, which was searched after that check, is stabler than the cell's lowest H⁺ at the edge in one of them in DD-PBE0 and HISS, and in none in r²SCAN or HSE06. With no bar set, H⁻'s filled level there (at the 50 or so sites where it stood out from the valence band) was on average 27% shallower in HSE06 than a measured state that grows with H but may be OH's, and 3 to 6% deeper in HISS and DD-PBE0. Five of hydrogen's harmonic wavenumbers in crystalline ZnO and In₂O₃ were 5.3% from measured ones in r²SCAN (root mean square, with the stretches' anharmonicity taken out), which just misses our bar of 5%. HSE06's gap of amorphous InGaZnO₄ is 21% under measured ones, and DD-PBE0's and HISS's are 8 to 9% over.", "cell": {"atoms": "Sn31 Zn31 O93", "side_Å": 12.5, "film's_density_g/cm³": 6.2}, "site": "cell 1, site 83, an O that was chosen at random, apart from its cell's others", "cell's_gap_eV": {"r²SCAN": 1.24, "HSE06": 2.35, "DD-PBE0": 3.18, "HISS": 3.27, "HSE06, relaxed": 2.45}, "calculated_static_permittivity_in_the_correction": 13.5, "charges": [{"charge": "+1", "starting_structures": "60, of which 19 went to another place or bonding", "hydrogen_is": "a hydroxyl", "hydrogen": [{"nearest_O_Å": 0.972, "next_O_Å": 2.2, "between_those_O_Å": 2.68, "nearest_O's_metals": "Zn at 2.04 Å (4 O), Zn at 2.19 Å (4 O), Sn at 2.24 Å (6 O)", "Bader_charge_e": 0.59}], "from_the_chosen_site_Å": 2.42, "film's_change": {"furthest_move": "Zn by 0.86 Å", "move_over_0.5_Å": "1 Zn and 3 O", "bonds_broken": "1 Sn–O and 3 Zn–O", "bonds_made": "2 Zn–O"}, "atoms_within_3.5_Å_xyz": "H 0.00 0.00 0.00; O -0.95 0.01 0.23; O 0.58 2.00 -0.70; O 1.32 -1.96 0.15; Zn -1.04 -0.43 2.22; Zn -1.67 -1.38 -1.31; Sn -1.24 2.22 0.04; O 2.38 0.82 1.60; Sn 2.28 -1.11 1.65; Zn 1.17 -2.15 -1.92; Zn 2.18 2.22 0.31; O 0.64 -0.85 2.94; O 0.86 -0.56 -3.02; O -0.59 -2.98 -1.27; O -2.72 1.64 -1.36", "H's_wavenumbers_cm⁻¹": [3654, 920, 737], "formation_energy_eV": {"r²SCAN": -0.76, "HSE06": -0.67, "DD-PBE0": -0.33, "HISS": -0.5, "HSE06, relaxed": -0.62}, "of_which_the_images'_correction_in_r²SCAN_eV": 0.11, "to_add_for_a_free_energy_eV": {"for its H, against 0.05 bar of H₂": {"100 °C": 0.45}}}, {"charge": "0", "searched_without": "any start from the hydroxyl beside trapped electrons, which with one electron may be a form too, and the lowest", "starting_structures": "2, of which 1 trapped their charge elsewhere in the film and 1 gave electrons to the conduction band", "no_form": "r²SCAN found none here, and the hybrids weren't tried."}, {"charge": "−1", "searched_as": "H⁻ on metal", "starting_structures": "45, of which 6 went to another place or bonding and 9 gave electrons to the conduction band", "hydrogen_is": "H on metal", "hydrogen": [{"nearest_O_Å": 2.401, "its_metals": "Zn at 1.65 Å (3 O), Sn at 2.06 Å (5 O)", "Bader_charge_e": -0.47}], "from_the_chosen_site_Å": 3.28, "film's_change": {"furthest_move": "O by 1.66 Å", "move_over_0.5_Å": "15 O, 4 Zn and 3 Sn", "bonds_broken": "2 Sn–O and 7 Zn–O", "bonds_made": "2 Sn–O and 6 Zn–O"}, "atoms_within_3.5_Å_xyz": "H 0.00 0.00 0.00; Zn -0.91 -0.71 1.18; Sn -0.10 -0.02 -2.05; Zn 1.72 -1.58 0.34; O 1.68 -0.79 -1.52; O -0.05 -2.49 1.04; O -2.06 0.14 -1.74; O -0.17 2.08 -1.74; O -1.07 0.83 2.66; O -2.82 -0.43 1.08; O 1.19 2.49 1.33; O -1.95 2.35 0.62; Zn 1.13 2.92 -0.55; O -0.72 -1.94 -2.52; O 1.79 -1.48 2.40", "H's_wavenumbers_cm⁻¹": [1555, 771, 722], "highest_filled_Kohn–Sham_level_with_over_8%_on_H,_where_near_or_over_the_valence_edge_eV": {"HISS": -3.22, "HSE06, relaxed": -2.44}, "formation_energy_eV": {"r²SCAN": 1.1, "HSE06": 0.91, "DD-PBE0": 0.53, "HISS": 0.37, "HSE06, relaxed": 0.85}, "of_which_the_images'_correction_in_r²SCAN_eV": 0.05, "a_lower_form_one_hop_away": {"hop": "from H on metal to a hydroxyl", "barrier_in_r²SCAN_eV": 1.39, "formation_energy_eV": {"r²SCAN": 0.67, "HSE06": 0.51, "DD-PBE0": 0.18, "HISS": 0.32}}}, {"charge": "−1", "searched_as": "a hydroxyl beside two trapped electrons", "starting_structures": "125, of which 10 went to another place or bonding, 48 gave electrons to the conduction band and 7 trapped their charge elsewhere in the film", "hydrogen_is": "a hydroxyl", "hydrogen": [{"nearest_O_Å": 0.995, "next_O_Å": 1.67, "between_those_O_Å": 2.6, "nearest_O's_metals": "Zn at 1.95 Å (5 O), Sn at 2.17 Å (6 O)", "Bader_charge_e": 0.62}], "trapped_electrons": {"of_the_highest_filled_level": "Sn with 4 O has 27% (and gains 0.84 e), Zn with 4 O has 7% (and gains 0.07 e)", "closest_of_those_metals": "Sn–Zn at 2.70 Å, against 3.12 in the perfect film"}, "from_the_chosen_site_Å": 2.93, "film's_change": {"furthest_move": "O by 0.99 Å", "move_over_0.5_Å": "2 O and 1 Zn", "bonds_broken": "3 Zn–O", "bonds_made": "3 Zn–O"}, "atoms_within_3.5_Å_xyz": "H 0.00 0.00 0.00; O 0.20 -0.63 -0.74; O -0.29 1.51 0.65; Zn -0.27 1.89 -1.35; Zn 0.36 -2.55 -0.39; Sn 2.14 -0.30 -1.66; Zn 1.28 1.76 1.70; O 1.59 1.60 -1.65; O -2.39 -0.30 1.72; O 0.47 -2.47 1.63; Zn -2.53 -1.72 0.12; O -1.69 1.03 -2.34; Sn -2.12 1.75 1.43; O 2.27 -2.24 -1.01; O 1.52 0.38 3.02; O 3.42 -0.09 0.03; Sn -1.21 -0.87 -3.09", "H's_wavenumbers_cm⁻¹": [3110, 1058, 878], "trapped_electrons'_Kohn–Sham_level_eV": {"r²SCAN": 0.08, "HSE06": -0.43, "DD-PBE0": -1.16, "HISS": -0.85, "HSE06, relaxed": -0.63}, "formation_energy_eV": {"r²SCAN": 0.54, "HSE06": 0.3, "DD-PBE0": -0.04, "HISS": -0.01, "HSE06, relaxed": 0.24}, "of_which_the_images'_correction_in_r²SCAN_eV": 0.08, "to_add_for_a_free_energy_eV": {"for its H, against 0.05 bar of H₂": {"100 °C": 0.43}}, "relaxed_at_+1,_in_r²SCAN_at_the_lower_cutoff": {"over_the_form_given_at_+1_eV": 0.64, "film's_furthest_atom_from_its_first_place_Å": 0.92}}], "level_(+1/−1)_from_the_conduction_edge_eV": {"r²SCAN": 0.65, "HSE06": 0.49, "DD-PBE0": 0.14, "HISS": 0.25, "HSE06, relaxed": 0.43}, "that_level_with_each_form_at_−1_eV": {"searched as H⁻ on metal": {"r²SCAN": 0.93, "HSE06": 0.79, "DD-PBE0": 0.43, "HISS": 0.44, "HSE06, relaxed": 0.73}, "searched as a hydroxyl beside two trapped electrons": {"r²SCAN": 0.65, "HSE06": 0.49, "DD-PBE0": 0.14, "HISS": 0.25, "HSE06, relaxed": 0.43}}, "that_level_with_the_lower_forms_one_hop_away_eV": {"r²SCAN": 0.65, "HSE06": 0.49, "DD-PBE0": 0.14, "HISS": 0.25, "HSE06, relaxed": 0.43}, "stable_charge_at_the_conduction_edge,_before_any_hop": {"r²SCAN": "+1", "HSE06": "+1", "DD-PBE0": "+1", "HISS": "+1", "HSE06, relaxed": "+1"}, "those_methods_agree_on_it": true, "notes": ["At charge +1, the film doesn't go back once the defect is undone, but in r²SCAN stays 0.06 eV over where it began.", "In the first form at −1, the film doesn't go back once the defect is undone, but in r²SCAN stays 0.33 eV over where it began.", "In the second form at −1, in r²SCAN, the highest filled level lies over the conduction edge or within 0.3 eV of it, so in a larger cell the band may take its electrons.", "In the second form at −1, the film doesn't go back once the defect is undone, but in r²SCAN stays 0.06 eV over where it began."], "note_on_the_runs": "A run of rough relaxations has up to four, with the time of all and the steps of the longest.", "run_times": ["rough r²SCAN relaxations of a search, in our DFT code, 69 runs (155 to 156 atoms): 62 to 2,249 s each on 4 vCPUs (AMD EPYC, Intel Xeon).", "relaxations with a learned potential, and not DFT, 2 runs (156 atoms): 6 s each on one shared H100.", "r²SCAN relaxation and single point, in our DFT code, 7 runs (155 to 156 atoms): 156 to 389 s each on 8 vCPUs (AMD EPYC, Intel Xeon).", "single points in HSE06, DD-PBE0, HISS, with the search for lower states, in our DFT code, 4 runs (155 to 156 atoms): 38 to 57 s each on one H100.", "HSE06 relaxation and single point, in our DFT code, 4 runs (155 to 156 atoms): 22 to 34 s each on one H100.", "r²SCAN force constants by finite differences, in our DFT code, 3 runs (156 atoms): 313 to 638 s each on 8 vCPUs (AMD EPYC, Intel Xeon).", "the molecule H₂ in each method, in our DFT code (2 atoms): 148 s on 8 vCPUs (AMD EPYC).", "single points in r²SCAN, HSE06, DD-PBE0, HISS, with the search for lower states, in our DFT code (155 atoms): 123 s on one H100.", "single points in HSE06, with the search for lower states, in our DFT code (155 atoms): 35 s on one H100."]}